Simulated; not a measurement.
{"formula": "CrIr3", "space_group": "P6_3/mmc", "property": "magnetic ordering temperature, exchange couplings and magnons", "method": {"name": "r²SCAN linear response, with a classical Monte Carlo", "program": "The DFT code and UppASD 6.0.2"}, "notes": ["The spins are turned slightly, with all the electrons free to relax, and the energy is mapped on E = −Σ J e·e over pairs of unit vectors, so a positive J favours parallel spins.", "The Curie–Weiss temperature is much rougher than an ordering temperature, and can have the wrong sign where couplings compete.", "A coupling's neighbours are the number of such pairs that an atom of its first site has, on average.", "The values leave out spin–orbit coupling.", "The remaining notes are on the crystal's structure and ground state.", "r²SCAN puts the magnetic metals Cr, Fe and Co too low in energy beside many of their compounds, so one that has been made can seem unstable, most of all where that element is among its competing phases.", "r²SCAN can give a metal moments that are too large, or that the real one lacks, and can choose the wrong order."], "caution": "Some of these results are doubtful; see the notes after them.", "structure": {"cell": {"a": 5.412, "c": 4.315}, "sites": [["Cr", "2c", "1/3", "2/3", 0.25], ["Ir", "6h", 0.8321, 0.6642, 0.25]], "relaxed_in": "r²SCAN", "starting_structure": "a calculated one from the Open Quantum Materials Database"}, "values": {"curie_temperature_K": null, "mean_field_temperature_K": 352, "curie_weiss_temperature_K": 352, "model_keeps_the_order": true, "magnon_bandwidth_meV": 155, "mean_spins_by_hirshfeld_partitioning_μB": {"Cr": 1.88}, "chief_couplings": [{"pair": "Cr–Cr", "distance_Å": 3.8, "neighbours": 6, "J_meV": 0.8}, {"pair": "Cr–Cr", "distance_Å": 4.31, "neighbours": 2, "J_meV": 10.4}, {"pair": "Cr–Cr", "distance_Å": 5.41, "neighbours": 6, "J_meV": 8.5}, {"pair": "Cr–Cr", "distance_Å": 6.61, "neighbours": 6, "J_meV": -2.6}, {"pair": "Cr–Cr", "distance_Å": 6.92, "neighbours": 12, "J_meV": -0.5}, {"pair": "Cr–Cr", "distance_Å": 7.19, "neighbours": 6, "J_meV": 6.8}, {"pair": "Cr–Cr", "distance_Å": 8.63, "neighbours": 2, "J_meV": 1.3}]}, "ground_state": {"method": "r²SCAN", "program": "dft", "energy_above_hull_meV_per_atom": 41, "magnetic_order": "ferromagnetic"}, "notes_on_the_results": {"notes": ["In this calculation it is a metal. The moment on Ir (0.30 μB) counts as induced, and not as a spin. Induced moments are by Hirshfeld's partitioning. The spins of Cr are given the atoms' own moments, by Hirshfeld's partitioning, since the DFT code's figure for the moment that turns with each is much smaller, or of the other sign. The magnons depend on that choice, and are rough.", "All of one atom's couplings add up to: Cr +91.0 meV. The model fades them out between 12 and 24 Å, and each sum is of the faded ones, though the chief couplings are given whole.", "In the model this order is stable against every small turn, so no spiral, canting or other order lies lower. But the DFT code, with all the couplings that its k-mesh gives and none faded out, warned that the order is unstable. So it is doubtful that the order holds, though the model keeps it.", "In a classical Monte Carlo (UppASD) it orders at 268 K, against 352 K in mean field. In two directions or three the order has next to no stiffness against a slow twist, since its couplings are weak there, or cancel. The Monte Carlo's figure then rests on what little holds the order together, and on the shape of the sample that was simulated, so it isn't given as a value. Whether and where the real crystal orders would also depend on quantum fluctuations and on the anisotropy, which is left out.", "The magnons are from linear spin-wave theory without anisotropy, and the stiffness D of ħω = Dq² is 216 meV Å², the geometric mean of three principal values that run from 68 to 2200. That is an exchange stiffness A of 1.6 pJ/m. The stiffness is for the crystal's own net moment, which is 0.53 times the sum of the model's spins. But the long waves depend too much on distant couplings for that to be given as a value. The higher magnons would be broadened by the electrons' spin flips.", "The response is on a k-mesh of 972 points, with a smearing of 0.1 eV.", "A metal's distant couplings converge slowly. In our test on 142 metals of up to 16 atoms, by the force theorem, a k-mesh 1.5 times as fine, with the couplings faded out by 36 Å, changed the mean-field temperature by a median 1%. It changed those stiffnesses and magnon speeds that we would give as values by a median 3%, and one in ten by over 14%, and it reversed the order's stability against small turns in 9 of the metals.", "The remaining notes are on the crystal's structure and ground state.", "The crystal lies 41 meV per atom above another structure of this formula, one from the Materials Project in space group Pm-3m."]}, "run_times": {"this_property": ["r²SCAN single point (8 atoms, 175 k-points, spin-polarised, light settings): 7 s on 4 vCPUs (Intel Xeon).", "r²SCAN single point with exchange couplings (8 atoms, 972 k-points, spin-polarised): 5.9 min on 8 vCPUs (Intel Xeon).", "UppASD, classical Heisenberg Monte Carlo temperature scan with the model's ground state and spin waves (2 spins and 1,078 couplings per cell, supercells of some thousands of spins): 8.2 min on 2 vCPUs (AMD EPYC).", "Together these used 64 vCPU-minutes."]}}